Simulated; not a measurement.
{"fragment": "Ru(CH3C(O)CHC(CH2)O)(acac)2", "formula": "RuC15H20O6", "covered_by": "Si*, 25 in the cell, or 15.7 a nm²", "abbreviations": {"acac": "acetylacetonate, C5H7O2"}, "face": "Ru(0001)", "about": "Part of a network of reactions for the thermal atomic layer deposition of Ru on itself. The slab was cut from the crystal at rev-vdW-DF2's lattice (a = 2.711, c = 4.276 Å), and is 6.4 Å thick, with its lowest 50% of atoms held. In rev-vdW-DF2's tests of this slab with Cl, CO and an adatom, a finer k-mesh than the energies' moved an energy of adsorption by up to 0.01 eV (0.5%), a wider cell (where the site was the same) by 0.01 eV (0.6%), and more held layers by 0.07 eV (3.3%), where the percentages are of those energies' mean size.", "method": "Plane-wave PAW DFT in our DFT code. rev-vdW-DF2 made the structures and vibrations, from starts that learned potentials proposed, and r²SCAN+rVV10, optB88-vdW and RPBE are single points on those structures. optB88-vdW is close kin to rev-vdW-DF2, so their agreement shows little. RPBE has no dispersion, so it binds large fragments too weakly, to the slab and to each other. A star marks what is adsorbed. Energies are electronic, with no zero-point energy unless they say so. PET-MAD ran with D3 dispersion. The slab is Ru100, with its lowest 50 atoms held, in a cell of 1.59 nm² by 27.5 Å, with a dipole correction. Its k-mesh is 2×2 shifted for structures and 3×3 shifted for energies, which are extrapolated from a Gaussian smearing of 0.2 eV. Each energy had a search for lower electronic states. rev-vdW-DF2's also tested for a magnet, and the other methods have spin only where it found one. In a bond or a structure the slab's atoms are marked (s) and the layer's (l), and z is from the slab's highest atom under the layer alone. Atoms count as bonded within 1.22 times the sum of their covalent radii plus 0.1 Å, and hollows of different stacking aren't told apart. Wavenumbers are with the slab held still, so by the reduced mass the stretch of a bond to one of its atoms is too low, by up to about half where that atom is much the lighter. The layer is held still too, so the stretch of a heavy atom's bond to one of its light atoms can be several times too low. The layer serves as the surface. Its atoms stay near their places in the lowest arrangement found in which all touch the slab, and none of the slab's moves by over about 1.8 Å. Each energy is taken against that layer alone. Whatever the equation names is added to the whole layer. Whether such a layer would form, or last at a process's temperature, isn't tested here.", "the_layer_alone_in_rev-vdW-DF2": {"copies_by_their_bonds": {"Si to 3 Ru": 23, "no bond to the slab": 2}, "contacts_of_bonding_length_between_copies": {"Si–Si": 59}}, "known_errors": ["Against 9 binding energies of H, O and small molecules on Ru, Rh and Ir, derived from measurements, the mean absolute error was 0.33 eV (29% of the mean size) in rev-vdW-DF2, 0.49 (43%) in r²SCAN+rVV10, 0.33 (29%) in optB88-vdW and 0.29 (25%) in RPBE. In rev-vdW-DF2, all of them were too strong. RPBE's error is mostly that of NH₃ and two alkanes, which it binds too weakly or not at all. In rev-vdW-DF2, 7 differences between them of over 0.2 eV (0.61 on average) were 25% off, and 100% had the right sign. So rev-vdW-DF2 missed our pass mark (0.2 eV and 25%, with differences under 50% off and 85% right in sign). Trends between faces are barely tested. No measured case had a halogen, a precursor or a large ligand, or was on Mo or a compound.", "In all 26 whole reactions that were checked against tabulated enthalpies (of metal halides, carbonyls and RuO₄), all four methods put the way from the gaseous precursor to the film too far uphill, by a mean 1.6 to 1.9 eV a molecule (47% to 57% of the mean size). Their spread doesn't show this error, and how it's shared among the steps is unknown.", "That check is of clean faces. Among spectators only two values were checked, water's binding among O on Ru and CO's barrier to burning among O on Rh (with 0.44 of a layer, against the measured 0.5), and the mean absolute error was 0.18 eV (20% of the mean size) in rev-vdW-DF2, 0.33 (37%) in r²SCAN+rVV10, 0.18 (21%) in optB88-vdW and 0.27 (30%) in RPBE. These are too few for a pass.", "A lower arrangement may exist. A fragment that is no step's reactant has seldom had such a start.", "Of 161 random states and tops on covered faces, a search twice as long from another seed found one lower by over 0.1 eV for 29 (18%), by 1.12 eV at most, and only a higher one for 25. It found one for 1 of the 2 that had none.", "In 14 random cases with no spin in the narrower cells, VASP's r²SCAN+rVV10 gave the saddles' heights over their two ends within 0.008 eV of this program's on average (1.0% of their mean size), and 0.04 eV at worst."], "search": "The learned potential PET-MAD relaxed 112 starts, and then 96 changes to the lowest. Another learned potential relaxed the lowest again, with more starts. DFT relaxed 4 of the proposed structures.", "reaction": "Ru(solid) + 15 CH4(g) + 6 H2O(g) → Ru(CH3C(O)CHC(CH2)O)(acac)2* + 26 H2(g)", "its_energy_eV": {"covered": {"rev-vdW-DF2": 13.85, "r²SCAN+rVV10": 14.89, "optB88-vdW": 13.21, "RPBE": 20.57, "range": "7.36 eV, 47% of their mean size (1.68 eV without RPBE)", "signs": "agree"}, "clean": {"rev-vdW-DF2": 12.62, "r²SCAN+rVV10": 13.51, "optB88-vdW": 12.24, "RPBE": 21.06}}, "rise_from_the_clean_face_eV": {"rev-vdW-DF2": 1.24, "r²SCAN+rVV10": 1.38, "optB88-vdW": 0.97, "RPBE": -0.49, "range": "1.87 eV, 183% of their mean size (0.41 eV without RPBE)", "signs": "differ, but only by RPBE's"}, "in_rev-vdW-DF2": {"bonded": "Ru to 3 Si; O to 1 Si (×3); C to 1 Si (×3)", "bonded_on_the_clean_face": "Ru to 2 Ru; C to 1 Ru (×6); O to 1 Ru (×5); H to 1 Ru", "bonds_to_the_slab_Å": {"Ru1–Si(l)": [2.36, 2.56, 3.02], "O6–Si(l)": [1.72], "C7–Si(l)": [1.92], "C9–Si(l)": [2.08], "O14–Si(l)": [1.67], "C19–Si(l)": [2.0], "O20–Si(l)": [1.73]}, "own_bonds_Å": {"C2–C5": 1.33, "Ru1–O6": 2.29, "C5–O6": 1.41, "C5–C7": 1.51, "C7–C9": 1.55, "C9–C10": 1.51, "C9–O14": 1.44, "C15–C19": 1.52, "Ru1–O20": 2.14, "C19–O20": 1.48, "C19–C21": 1.49, "C21–C23": 1.38, "C23–C24": 1.51, "Ru1–O28": 1.99, "C23–O28": 1.31, "C29–C33": 1.51, "Ru1–O34": 2.08, "C33–O34": 1.28, "C33–C35": 1.41, "C35–C37": 1.4, "C37–C38": 1.5, "Ru1–O42": 2.02, "C37–O42": 1.29}, "bader_charge_e": -4.08, "bader_charges_e": {"Ru1": 0.87, "C2": -0.01, "C5": 0.42, "O6": -1.35, "C7": -0.59, "C9": -0.01, "C10": 0.03, "O14": -1.3, "C15": 0.03, "C19": -0.14, "O20": -1.25, "C21": -0.11, "C23": 0.65, "C24": 0.02, "O28": -1.06, "C29": 0.02, "C33": 0.76, "O34": -1.09, "C35": -0.06, "C37": 0.72, "C38": 0.01, "O42": -1.09}, "work_function_eV": {"the_layer_alone": 5.03, "with_it": 3.96}, "structure_Å": "Ru1 0.00 0.00 3.74; C2 -2.93 1.98 5.23; H3 -2.73 0.98 5.62; H4 -3.53 2.67 5.83; C5 -2.45 2.39 4.05; O6 -1.66 1.51 3.29; C7 -2.75 3.73 3.44; H8 -3.59 4.17 3.98; C9 -1.56 4.73 3.43; C10 -1.41 5.50 4.72; H11 -2.30 6.13 4.90; H12 -1.30 4.79 5.56; H13 -0.52 6.15 4.68; O14 -0.37 3.95 3.21; C15 3.45 2.19 4.58; H16 4.52 2.11 4.79; H17 2.88 2.01 5.50; H18 3.23 3.21 4.22; C19 3.03 1.13 3.56; O20 1.60 1.34 3.27; C21 3.37 -0.23 4.07; H22 4.39 -0.28 4.44; C23 2.56 -1.28 4.46; C24 3.15 -2.44 5.22; H25 2.78 -2.41 6.26; H26 2.82 -3.39 4.78; H27 4.25 -2.41 5.23; O28 1.27 -1.43 4.28; C29 0.21 0.84 8.01; H30 -0.21 0.32 8.88; H31 -0.09 1.90 8.04; H32 1.31 0.80 8.05; C33 -0.25 0.23 6.70; O34 0.23 0.78 5.66; C35 -1.18 -0.83 6.72; H36 -1.52 -1.17 7.69; C37 -1.77 -1.45 5.60; C38 -2.85 -2.47 5.79; H39 -2.53 -3.43 5.36; H40 -3.11 -2.61 6.84; H41 -3.75 -2.16 5.22; O42 -1.48 -1.22 4.37; Si(l) 1.10 0.98 1.65; Si(l) -0.21 -1.11 1.67; Si(l) -1.82 1.13 1.62; Si(l) -3.28 3.56 1.60; Si(l) -1.70 5.95 1.75; Si(l) -0.20 3.65 1.58; Si(l) 3.78 1.29 1.70"}, "notes": ["Ru(CH3C(O)CHC(CH2)O)(acac)2* is bound differently on the clean face (Ru to 2 Ru; C to 1 Ru (×6); O to 1 Ru (×5); H to 1 Ru), so the two faces' values are of unlike states."], "run_times": ["a search for a fragment's layers with the learned potential PET-MAD (137 atoms): 3,958 s on 16 vCPUs (AMD EPYC).", "anneals by molecular dynamics, and relaxations with a learned potential, and not DFT (125 atoms): 116 s on one shared H100.", "relaxations with a learned potential, and not DFT, 2 runs (125 to 167 atoms): 2 to 65 s each on one shared H100.", "rev-vdW-DF2 relaxation of a slab in our DFT code, 8 runs (125 to 167 atoms): 85 to 2,826 s each on 16 vCPUs (AMD EPYC, Intel Xeon).", "rev-vdW-DF2 single point on a slab in our DFT code, with a search for lower electronic states, 3 runs (125 atoms): 75 to 2,679 s each on 16 vCPUs (Intel Xeon).", "a search for a fragment's poses with the learned potential PET-MAD (167 atoms): 2,370 s on 16 vCPUs (Intel Xeon).", "r²SCAN+rVV10 single point on a slab in our DFT code, with a search for lower electronic states, 2 runs (125 to 167 atoms): 596 to 1,232 s each on 16 vCPUs (AMD EPYC, Intel Xeon).", "optB88-vdW single point on a slab in our DFT code, with a search for lower electronic states, 2 runs (125 to 167 atoms): 327 to 339 s each on 16 vCPUs (Intel Xeon).", "RPBE single point on a slab in our DFT code, with a search for lower electronic states, 2 runs (125 to 167 atoms): 90 to 136 s each on 16 vCPUs (AMD EPYC, Intel Xeon).", "a run of our DFT code that needed more memory, 2 runs (167 atoms): 434 to 970 s each on 16 vCPUs (AMD EPYC, Intel Xeon).", "rev-vdW-DF2 single point on a slab in our DFT code, with a search for lower electronic states, 2 runs (167 atoms): 860 to 2,229 s each on 32 vCPUs (Intel Xeon).", "rev-vdW-DF2 force constants of an adsorbate by finite differences in our DFT code, 7 runs (167 atoms): 1,474 to 6,188 s each on 16 vCPUs (AMD EPYC, Intel Xeon)."]}